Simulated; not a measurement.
{"formula": "GdSb2O4Cl", "space_group": "P4/mmm", "property": "magnetic ground state among collinear orders", "method": {"name": "r²SCAN", "program": "dft", "known_error": "On compounds whose moments are Gd's in our tests, it told rightly whether a magnet has a net moment or is an antiferromagnet in 74 of 88, and gave a net moment to 14 of the 68 antiferromagnets. Its competing phases and elements may have used any of our builds. Put on one zero, their energies agreed within 0.13 meV per atom in nine of ten, but about one magnetic run in fifty ended in another state."}, "notes": ["The moments are spins alone, and a site's is that within a sphere whose radius is about 0.4 of its atom's shortest bond.", "The values with spin–orbit coupling rest on a further run, with no atom moved and the spins started along c. All the others leave it out.", "The gap in r²SCAN is typically 20 to 30% too narrow, by our tests."], "caution": "Some of these results are doubtful; see the notes after them.", "values": {"magnetic_order": "antiferromagnetic", "kind_of_order_is_decided_in_this_method": true, "net_moment_μB_per_formula_unit": 0.0, "site_moments_μB": {"Gd": [6.88, -6.88]}, "with_spin_orbit": {"sizes_of_spin_moments_μB": {"Gd": 6.85}}, "without_it_on_the_same_k_points": {"sizes_of_spin_moments_μB": {"Gd": 6.88}}, "list_of_orders": [{"order": "the ground state's order (spins opposed in all of the Gd–Gd pairs at 3.79 Å and all at 8.84 Å)", "energy_meV_per_magnetic_atom": -1.5}, {"order": "spins opposed in all of the Gd–Gd pairs at 3.79 Å and none at 8.84 Å", "energy_meV_per_magnetic_atom": -1.5}, {"order": "spins opposed in half of the Gd–Gd pairs at 3.79 Å and all at 8.84 Å", "energy_meV_per_magnetic_atom": -1.0}, {"order": "spins opposed in half of the Gd–Gd pairs at 3.79 Å and none at 8.84 Å", "energy_meV_per_magnetic_atom": -1.0}, {"order": "parallel spins", "energy_meV_per_magnetic_atom": 0}]}, "structure": {"cell": {"a": 3.795, "c": 8.842}, "sites": [["Gd", "1a", 0, 0, 0], ["Sb", "2h", 0.5, 0.5, 0.2798], ["O", "4i", 0, 0.5, 0.163], ["Cl", "1b", 0, 0, 0.5]], "relaxed_in": "r²SCAN", "starting_structure": "a calculated one from the Alexandria database"}, "ground_state": {"method": "r²SCAN", "program": "dft", "energy_above_hull_meV_per_atom": 44}, "notes_on_the_results": {"notes": ["By their coarse meshes of k-points, the list's energies can be several meV off.", "The crystal lies 44 meV per atom above another structure of this formula, one built by analogy with a form of YSb₂O₄Cl, in space group P42_12.", "Spins are opposed in all of the Gd–Gd pairs at 3.79 Å and in none at 5.37 Å. The spins form alternating (111) layers, 2.6 Å apart.", "This is the lowest state found from six collinear starts. The list's distances and energies, per Gd, are from rougher runs with fewer k-points, on the structure relaxed from parallel spins. With the full k-points, and relaxed only where that promised a gain, this state lies 1.5 meV per Gd below parallel spins. Relaxing this order promised next to no gain, so its structure is the one to which the parallel start relaxed. The list leaves out further states, from 0.0 up."]}}